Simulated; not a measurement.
{"formula": "Mn2Ni5Ge", "space_group": "Pbam", "property": "orbital make-up of the electronic states", "method": {"name": "r²SCAN, with Löwdin's projections of the states", "program": "our DFT code", "known_error": "In our tests on 61 crystals, our DFT code and VASP agreed within 0.05 eV on a centre and 1 point on a share nine times in ten, but another choice of orbitals often changes a share by 10 to 60% of itself, and typically moves a centre by 0.1 eV, or by 0.3 for an early metal's d and 0.7 for a metal's p."}, "notes": ["Our DFT code projects the states on free atoms' orbitals, made orthogonal by Löwdin's method, and our own script averages over energy, so counts and shares are approximate.", "A shell's centre is the mean energy of the middle 80% of its filled states, over all its element's atoms, and its marks are the means around their 10% and 90% points. Its count includes its share of the bonds, so a formally empty shell has one too.", "Energies are from the Fermi level, and states are counted down to −12 eV, or −17 for Ge 4s and Ge 4p. A shell may have gaps between its marks, so its centre is a mean and needn't be a level. Weight in a distant band can pull a mark far out, and the centre too.", "Densities of states are of both spins, and are converged to about 5%, except beside narrow peaks and in dips. Those at the Fermi level are averaged over about 0.1 eV, so beside a steep edge they take in its tail.", "The rest of the states lies in shells that aren't named, such as most elements' outer s, or in no orbital, as between the atoms. Most metals' empty p shells aren't projected on, so their neighbours' counts and shares take in part of that weight.", "The remaining notes are on the crystal's structure and ground state.", "r²SCAN can give a metal moments that are too large, or that the real one lacks, and can choose the wrong order."], "values": {"filled_shells": {"Mn 3d": {"electrons_per_atom": 5.6, "centre_eV": -2.97, "lower_mark_eV": -4.9, "upper_mark_eV": -1.1}, "Ni 3d": {"electrons_per_atom": 8.9, "centre_eV": -2.27, "lower_mark_eV": -4.1, "upper_mark_eV": -1.0}, "Ge 4s": {"electrons_per_atom": 1.5, "centre_eV": -9.98, "lower_mark_eV": -11.5, "upper_mark_eV": -3.9}, "Ge 4p": {"electrons_per_atom": 3.3, "centre_eV": -4.82, "lower_mark_eV": -7.1, "upper_mark_eV": -1.6}}, "states_at_the_fermi_level_per_eV_per_atom": 0.37, "mean_states_per_eV_per_atom_in_ranges_from_the_fermi_level": {"−1.5 to 0 eV": 1.26, "−0.3 to 0 eV": 0.45, "0 to 0.3 eV": 0.3, "0 to 1.5 eV": 0.56}, "shares_at_the_fermi_level_percent": {"Ni 3d": 66, "Mn 3d": 10, "Ge 4p": 8, "Ge 4s": 2, "the rest": 15}, "states_at_the_fermi_level_per_eV_per_atom_of_its_element": {"Mn 3d": 0.14, "Ni 3d": 0.39, "Ge 4s": 0.052, "Ge 4p": 0.24}}, "structure": {"cell": {"a": 5.03, "b": 9.98, "c": 3.705}, "sites": [["Mn", "4g", 0.2057, 0.1354, 0], ["Ni", "2b", 0, 0, 0.5], ["Ni", "4g", 0.2148, 0.3833, 0], ["Ni", "4h", 0.0441, 0.7487, 0.5], ["Ge", "2d", 0, 0.5, 0.5]], "relaxed_in": "r²SCAN", "starting_structure": "a calculated one from the Alexandria database"}, "ground_state": {"method": "r²SCAN", "program": "our DFT code", "energy_above_hull_meV_per_atom": 0, "magnetic_order": "ferromagnetic"}, "notes_on_the_results": {"notes": ["Within 1.5 eV of the Fermi level the density of states, per eV and atom and averaged over about 0.1 eV, is highest (2.51) at −1.40 eV. Within 1.5 eV of the Fermi level it is lowest (0.28) at +0.20 eV."]}, "run_times": {"this_property": ["Our DFT code, r²SCAN single point with density of states (16 atoms, 280 k-points, 1,638-point k-mesh for the density of states, spin-polarised): 2.2 min on 16 vCPUs (AMD EPYC)."]}}